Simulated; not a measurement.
{"formula": "Nb5Ge3", "space_group": "I4/mcm", "property": "relaxed structure and ground state", "method": {"name": "r²SCAN+D3", "program": "dft", "in_general": "The crystal is relaxed with density functional theory in a plane-wave PAW code, using r²SCAN+D3, with spin. That is r²SCAN, a meta-GGA functional, with the D3(BJ) correction for dispersion forces. DFT starts from a learned potential's guess (PET-MAD or PET-OMat) where that lies near the starting structure, and from the starting structure too where the guess goes far. A few collinear magnetic orders are tried wherever a moment survives, and the relaxation keeps the starting symmetry unless such an order lowers it. All this is at 0 K, for perfectly ordered crystals, without zero-point energy, spin–orbit coupling or a Hubbard U. D3 adds an attraction between pairs of atoms, whose strength goes by their elements and their numbers of neighbours. It is used with Becke–Johnson damping and without its three-body term. D4 has one, but its pair terms differ too, since they depend on charges and have other fitted numbers. In the binding between layers, chains or molecules, that difference outweighed the triples in about half of 38 crystals that we compared. For some elements the pairs' strength can change abruptly with the number of neighbours, which put steps of up to 75 meV per atom in the energies of their measured crystals as we scaled the cells. Such steps turned up with Cr, Mn, Fe, Co, Ni, Ge, Mo, Tc, Ru, Pd, In, Sn, W, Re, Tl and Pb, though seldom with some of them."}, "notes": ["The dispersion term of r²SCAN+D3 can change abruptly with an atom's number of neighbours. As we scaled measured crystals' cells, this put steps of up to 5 meV per atom in the energies of some with Ge. We didn't check this crystal or its elements' references for such a step. One could make its cell and energy wrong."], "values": {"volume_Å3_per_atom": 16.41, "density_g_per_cm3": 8.63, "formation_energy_eV_per_atom": -0.571, "band_gap_eV": 0.0, "magnetic_order": "none"}, "structure": {"cell": {"a": 10.142, "c": 5.105}, "sites": [["Nb", "4b", 0, 0.5, 0.25], ["Nb", "16k", 0.0759, 0.2221, 0], ["Ge", "4a", 0, 0, 0.25], ["Ge", "8h", 0.1654, 0.6654, 0]], "relaxed_in": "r²SCAN+D3", "starting_structure": "a calculated one from the Materials Project", "before_relaxation": {"space_group": "I4/mcm", "cell": {"a": 10.213, "c": 5.162}, "sites": [["Nb", "4b", 0, 0.5, 0.25], ["Nb", "16k", 0.0757, 0.2223, 0], ["Ge", "4a", 0, 0, 0.25], ["Ge", "8h", 0.1652, 0.6652, 0]]}}, "notes_on_the_results": {"notes": ["Relaxed Nb₅Ge₃: space group I4/mcm, 16 atoms in the primitive cell, 16.41 Å³ per atom, 8.63 g/cm³", "Neighbours: Nb1 has 10 Nb (2 at 2.55 and 8 at 3.19 Å) and 4 Ge at 2.69 Å. Nb2 has 6 Ge (1 at 2.69, 3 at 2.70 and 2 at 2.94 Å) and 9 Nb at 2.90 to 3.37 Å. Ge1 has 2 Ge at 2.55 Å and 8 Nb at 2.70 Å. Ge2 has 10 Nb (4 at 2.69, 2 at 2.70 and 4 at 2.94 Å).", "Formation energy: −0.571 eV per atom, from bcc Nb (space group Im-3m) and Ge (space group Fd-3m).", "Magnetism: no moments. No lower state came from starting with parallel spins.", "Band gap (r²SCAN+D3): none, so it is a metal. The density of states at the Fermi level, averaged over about 0.1 eV, is 0.44 per eV per atom."]}, "run_times": {"this_calculation": ["r²SCAN+D3 single point, 5 runs (16 atoms): from 7 s (160 k-points, light settings) to 15 s (360 k-points) on 4 vCPUs (AMD EPYC), summing to 62 s.", "r²SCAN+D3 relaxation (16 atoms, 160 k-points, 5 steps): 8 s on 16 vCPUs (AMD EPYC).", "r²SCAN+D3 single point with band energies (16 atoms, 160 k-points, bands at 129 k-points): 10 s on 16 vCPUs (AMD EPYC).", "s-dftd3, D3 dispersion energies at several volumes (16 atoms): 1 s on 4 vCPUs (AMD EPYC).", "Together these used 9.0 vCPU-minutes."]}}